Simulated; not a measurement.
{"formula": "HgCd2", "space_group": "I4/mmm", "property": "Seebeck coefficient against doping and temperature", "of": {"carriers": "holes"}, "method": {"name": "Boltzmann equation at a constant relaxation time, on HSE06's bands with spin–orbit coupling, as our own script fitted them to its levels and r²SCAN's", "program": "The DFT code and BoltzTraP2 26.3.1", "known_error": "In our tests on five undoped semimetals at 300 K, it had the wrong sign in two, and missed the measured coefficients by 8 to 79 μV/K, while it gave another, Fe₂VAl, a false gap of about 1 eV. In later tests with the DFT code on ScAs and WSi₂, whose bands overlap by over 1 eV, it had the right signs, and missed their small coefficients by up to 7 μV/K. Our only test on a doped crystal whose bands overlap by over 0.1 eV in r²SCAN was Cu₃SbSe₄, which is really a semiconductor, and there it missed measured coefficients by up to 370 μV/K."}, "notes": ["Each mass is that of one parabolic band with as many holes and the same conductivity or Seebeck coefficient. Those are of the holes alone, and count the undoped crystal's own among them.", "The values without an axis are for grains of all orientations side by side.", "While one sign of carrier conducts, the coefficient depends on how the relaxation time changes with energy, and not on its length. The second set of values has scattering in proportion to the density of states, which in doped crystals missed measurements by more, nearly always falling short, and sometimes had the wrong sign. Among undoped semimetals it had the measured sign in CoSi, NbP, NbAs, TaAs and ScAs, but on r²SCAN's bands not in Fe₂VAl.", "Doping only moves the Fermi level in the static crystal's bands, which is crude at 10²¹ per cm³. Phonon drag and polarons are left out, and whether the crystal can be so doped or so heated isn't calculated."], "caution": "Some of these results are doubtful; see the notes after them.", "structure": {"cell": {"a": 3.984, "c": 8.624}, "sites": [["Hg", "2a", 0, 0, 0], ["Cd", "4e", 0, 0, 0.3338]], "relaxed_in": "r²SCAN", "starting_structure": "a calculated one from the Materials Project"}, "values": {"seebeck_coefficient_microvolt_per_K": null}, "ground_state": {"method": "r²SCAN", "program": "dft", "energy_above_hull_meV_per_atom": 0, "magnetic_order": "none"}, "notes_on_the_results": {"notes": ["The fit to HSE06's levels misses by more than our check allows. The interpolation misses further points by about 41 meV and puts a band edge 97 meV beyond every calculated level, which is more than our check allows. So the figures are only a guide, and aren't counted as this crystal's values.", "The bands are r²SCAN's, corrected by a fit to HSE06's own levels at 85 k-points. Near the edges the fit misses a point that is left out of it by about 91 meV, on average.", "The bands have an overlap of 5.26 eV, against an overlap of 4.63 eV in r²SCAN with spin–orbit coupling. A narrow gap or an overlap can change much with the method, and these results with it.", "Within 0.3 eV of their top, the valence bands have maxima at a point near k = (0, 0, 0.2) (2 valleys). Here k is in the reciprocal axes of the conventional cell. Valleys with a barrier of under 15 meV between them count as one.", "BoltzTraP2 interpolated the bands from 831 k-points that symmetry leaves distinct, and misses further points in and around the overlap by about 41 meV.", "If the real crystal has a gap, even HSE06 may leave it too narrow or closed, since the structure was relaxed without one, which can move the bonds that set it.", "The undoped crystal's own electrons and holes change the coefficient by 10 μV/K or more up to 10²¹ per cm³ at 300 K, up to 10²¹ at 600 K and up to 10²¹ at 900 K, and the second set's often at heavier doping and lower temperature too. Those values hang on the overlap, and on giving electrons and holes the same relaxation time.", "The undoped values hang on the overlap, and the coefficient above all on the assumption that electrons and holes have the same relaxation time. At 600 and 900 K the two sets disagree even in its sign, so the bands alone don't settle it.", "The highest power factor is sought among the dopings of 10¹⁷ to 10²¹ per cm³ that give the coefficient the carriers' own sign, and leave the Fermi level within 0.5 eV of the overlap. At 600 and 900 K it is still rising at one of those limits. At 300, 600 and 900 K its coefficient is under 100 μV/K in size, so the carriers' own conduction of heat would leave a poor thermoelectric."]}, "run_times": {"this_property": ["r²SCAN+SOC single point with band energies, 5 runs (3 atoms, 864 k-points): from 21 s (bands at 11 k-points) to 34 s (bands at 30 k-points) on 4 vCPUs (Intel Xeon), summing to 2.4 min.", "r²SCAN+SOC single point with band energies, 6 runs (3 atoms, 864 k-points): from 7 s (bands at 143 k-points) to 19 s (bands at 133 k-points) on 16 vCPUs, summing to 73 s.", "Gaussian-process model of a hybrid's correction to the bands, 5 runs: 1 to 2 s each on 4 vCPUs (AMD EPYC), summing to 9 s.", "HSE06+SOC single point with band energies, 4 runs (3 atoms, 75 k-points, light settings): from 16 s (bands at 20 k-points) to 44 s (bands at 28 k-points) on 16 vCPUs, summing to 2.2 min.", "BoltzTraP2, band interpolation and Boltzmann transport (3 atoms, 8 bands, 831 irreducible k-points): 51 s on 4 vCPUs (AMD EPYC).", "BoltzTraP2, band interpolation and search for valleys (3 atoms, 8 bands, 831 irreducible k-points): 43 s on 4 vCPUs (AMD EPYC).", "Together these used 71 vCPU-minutes."]}}